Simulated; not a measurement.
{"formula": "Cs2RuBr6", "space_group": "Fm-3m", "property": "band gap", "method": {"name": "HSE06, without phonons or spin–orbit coupling", "program": "dft", "known_error": "In our one test on a magnet of a 4d or 5d metal HSE06's gap was about 2 eV wider than the measured one, and in 44 magnetic insulators of 3d metals it missed by 0.7 eV on average."}, "notes": ["Whether the gap is direct is judged in the zone of the magnetic cell, which is twice as large as the crystal's primitive cell and folds its bands.", "The remaining notes are on the crystal's structure and ground state.", "r²SCAN+rVV10 can choose the wrong magnetic order, or give one to a crystal that really has none."], "caution": "The crystal's structure or ground state is in some doubt; see the notes after the results.", "structure": {"cell": {"a": 10.572}, "sites": [["Cs", "8c", 0.25, 0.25, 0.25], ["Ru", "4a", 0, 0, 0], ["Br", "24e", 0.2365, 0, 0]], "relaxed_in": "r²SCAN+rVV10", "starting_structure": "a calculated one, made by putting other elements into a structure from the Materials Project or the Crystallography Open Database and relaxing it with the learned potential PET-OMat"}, "values": {"band_gap_eV": 1.59, "gap_type": "direct", "least_direct_gap_eV": 1.59}, "ground_state": {"method": "r²SCAN+rVV10", "program": "dft", "energy_above_hull_meV_per_atom": 0, "band_gap_eV": 0.31, "magnetic_order": "antiferromagnetic"}, "notes_on_the_results": {"notes": ["The remaining notes are on the crystal's structure and ground state.", "A distortion to a lower symmetry strains the crystal by up to 1.3% and shifts atoms by up to 0.02 Å, which is averaged out in the structure that is given.", "The ground state leaves out spin–orbit coupling, which is strong on Ru, and can change or remove the moments, and with them the order and any gap."]}, "run_times": {"this_property": ["HSE06 single point with band energies (18 atoms, 15 k-points, bands at 5 k-points, spin-polarised): 91 s on 16 vCPUs (Intel Xeon)."]}}